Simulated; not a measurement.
{"formula": "Y6PdAg5", "space_group": "Cmmm", "property": "optical response and colour of a metal", "method": {"name": "r²SCAN", "program": "dft", "known_error": "In our tests on 21 metals, its reflectance near 633 nm missed the measured one by 4 percentage points in the median, but by 19 to 28 in copper, TiN and AuAl₂, and in an earlier test by 38 in VN."}, "notes": ["The spectrum is that of independent particles, without local fields or spin–orbit coupling. The free electrons' damping isn't calculated, but taken as 0.1 eV. The transitions between bands are smeared by 0.1 eV, and their lifetimes, which would smooth peaks and dips, are left out.", "A reflectance is a flat surface's at normal incidence, and the colour is that of its mirror reflection in daylight. They and ε are means over polarisations. The film is free-standing and has that mean ε, and the sunlight is AM1.5G. The sphere is far smaller than the wavelength, and a value for a range is a mean over photon energy. The dip is the lowest clear local minimum from 390 to 750 nm, and its place is only rough.", "r²SCAN puts the filled d bands of Ag too high, so any transitions from them begin too low, in a true metal by some tenths of an eV.", "The lowest plasmon is taken as the first energy at which ε₁ rises through zero with an ε₂ under 2, or under 5 if that zero is sharp. The strongest peak of energy loss can lie far higher. Over 8 eV ε₁ often grazes zero, so the plasmon can be many eV wide, and another zero could have counted. Its energy hasn't been tested against measurement."], "structure": {"cell": {"a": 5.089, "b": 15.261, "c": 7.228}, "sites": [["Y", "4k", 0, 0, 0.243], ["Y", "8n", 0, 0.3369, 0.2472], ["Pd", "2b", 0.5, 0, 0], ["Ag", "2c", 0.5, 0, 0.5], ["Ag", "4i", 0, 0.1717, 0], ["Ag", "4j", 0, 0.1671, 0.5]], "relaxed_in": "r²SCAN", "starting_structure": "a calculated one from the Alexandria database"}, "values": {"unscreened_plasma_energy_of_free_electrons_eV": 4.7, "least_unscreened_plasma_energy_over_polarisations_eV": 4.57, "polarisation_of_plasmon_and_onset": "none, as they are those of the mean ε", "lowest_plasmon_eV": 11.45, "interband_onset_eV": null, "reflectance_percent": {"450 nm": 33, "550 nm": 41, "633 nm": 48, "650 nm": 52}, "permittivity_at_633_nm": {"ε1": -3.0, "ε2": 5.8}, "dip_in_reflectance": {"wavelength_nm": 390, "reflectance_percent": 26}, "interband_ε2": {"0.5 eV": 55, "0.75 eV": 47, "1 eV": 22, "1.25 eV": 9.3, "1.5 eV": 5.4, "2 eV": 5.8, "3 eV": 5.0, "5 eV": 6.4}, "plasmonic_quality_−ε1/ε2_at_633_nm": 0.51, "colour_CIELAB": {"L*": 71, "a*": 1, "b*": 10, "C*": 10}, "sunlight_absorbed_by_an_opaque_piece_percent": 38, "daylight_through_a_10_nm_film_percent": 52, "width_of_hyperbolic_range_eV": 0.0, "absorption_of_a_small_sphere_in_water_um2_per_um3": {"400 to 700 nm": 35, "700 to 1350 nm": 7.2}, "mean_interband_ε2_from_800_to_2500_nm": 26}, "ground_state": {"method": "r²SCAN", "program": "dft", "energy_above_hull_meV_per_atom": 8, "magnetic_order": "none"}, "notes_on_the_results": {"notes": ["The free electrons' plasma energy is 4.70 eV (4.8 along a, 4.6 along b and 4.8 along c). The mean ε₁ first rises through zero at 2.77 eV, but with an ε₂ of 5.7 that is too damped to count as a plasmon. The lowest zero that is sharp, or has little loss, is the plasmon at 11.45 eV.", "Up to 8 eV, the mean ε₂ of the transitions between bands has local peaks of 6.7 at 2.2 eV, 8.0 at 4.3 eV and 7.7 at 5.9 eV. It is already over 1 at 0.3 eV, the lowest energy that is looked at, so no onset is given. A clear window, in which it stays under 1 just above the plasmon, is looked for only where the plasmon lies under 5 eV.", "Between 0.5 and 5 eV, a small sphere of it in water absorbs with its most prominent peak at 2.80 eV, where its cross-section for each volume is 38 μm² per μm³ and ε is 0.02 + 5.7i. By 5 eV that cross-section has risen further, to 61. The sphere's plasmon needs ε₁ near −3.5 and a small ε₂."]}, "run_times": {"this_property": ["r²SCAN single point with independent-particle optics (12 atoms, 192 k-points, 96-point k-mesh for the optics, 205 bands, k·p interpolation between the k-points): 2.5 min on 4 vCPUs (AMD EPYC)."]}}